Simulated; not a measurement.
{"formula": "MgFe2O4", "space_group": "Imma", "property": "the optical frequencies, with the atoms that move in each", "method": {"name": "lattice dynamics at Γ, starting from the crystal as relaxed in PBE", "program": "our DFT code", "run_in": "PBE", "as_run": ["Our DFT code calculated the vibrations at Γ by perturbation theory in PBE, for the relaxed crystal, in its magnetic order."], "in_general": "The harmonic frequencies at the zone centre of the primitive cell are calculated in the ground state's own method and magnetic order, for a metal or an insulator. They leave out the longitudinal shift, anharmonicity and the rest of the zone, so they can't show that a crystal is stable. Against 15 or more crystals' measurements, r²SCAN's and HSE06's highest frequency was typically 2 or 3% off, more if soft. Our DFT code gives the force constants, or VASP the forces on displaced atoms, from which our own scripts take them. The scripts impose the crystal's symmetry and the acoustic sum rule, and find the modes.", "caveats": ["The ground state's runs didn't search the filling of the open d or f shell, so a state of lower energy, perhaps with a gap, may have been missed.", "The real crystal is a cubic spinel that is mostly inverse, with Mg and Fe mixed on the octahedral sites. This is an ordered model of the wholly inverse one, in Imma, whose a and b axes lie at 45° to the cube's."]}, "notes": ["Our DFT code calculated the vibrations at Γ by perturbation theory in PBE, for the relaxed crystal, in its magnetic order."], "values": {"lowest_optical_vibration_at_Γ_in_cm⁻¹": 94, "highest_vibration_at_Γ_without_the_longitudinal_shift_in_cm⁻¹": 604}, "structure": {"cell": {"a": 5.917, "b": 5.995, "c": 8.345}, "sites": [["Mg", "4a", 0, 0, 0], ["Fe", "4c", 0.25, 0.25, 0.25], ["Fe", "4e", 0, 0.25, 0.621], ["O", "8h", 0, 0.0108, 0.2513], ["O", "8i", 0.2419, 0.25, 0.0145]], "relaxed_in": "PBE", "starting_structure": "a guess, made by putting its elements into the structure of NiFe2O4 from the Materials Project"}, "notes_on_the_results": {"notes": ["Optical vibrations at Γ in cm⁻¹, each with the element that has the largest share of its kinetic energy: 94 (93% Fe), 115 (78% Fe), 171 (87% Fe), 174 (56% Mg), 196 (79% Fe), 199 (77% Fe), 199 (76% Fe), 209 (71% Fe), 227 (44% Fe), 244 (54% Mg), 250 (100% O), 253 (64% Fe), 255 (75% O), 285 (100% O), 293 (100% O), 309 (100% O), 323 (100% O), 341 (53% O), 343 (49% O), 357 (65% O), 374 (60% O), 376 (56% Mg), 382 (46% O), 399 (49% Fe), 412 (54% Mg), 421 (86% O), 433 (83% O), 436 (84% O), 449 (68% Mg), 456 (93% O), 471 (80% O), 493 (85% O), 497 (85% O), 509 (87% O), 513 (94% O), 521 (94% O), 523 (93% O), 597 (100% O), 604 (99% O).", "Each element's frequency in cm⁻¹, if one of its atoms moved in every primitive cell, all in step, with the other atoms held, as a root mean square over sites and directions: Mg 336, Fe 255 and O 410. The root mean square of all the frequencies at Γ, with the three acoustic ones as zero, is 362 cm⁻¹."]}, "run_times": {"this_calculation": ["Our DFT code, PBE DFPT Γ-point phonons with their ground state (14 atoms, 576 k-points, spin-polarised): 33 min on 16 vCPUs (AMD EPYC)."]}}